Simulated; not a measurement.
{"conductor": "NiAl (CsCl type)", "fault": "a fault with a vector of about [0.56 -0.63 0.5], which began as the Al-rich antiphase boundary on (2 1 0), with the vector 1/2[1 -1 1]", "series": ["Planar faults in NiAl (CsCl type)", "The Al-rich antiphase boundary on (2 1 0), with the vector 1/2[1 -1 1], in CsCl type conductors"], "method_of_the_energies": "Plane-wave PAW DFT in our DFT code, at 0 K, without vibrations or spin–orbit coupling. The periodic cell has 54 atoms, and two faults about 18 Å apart, which an inversion makes alike. r²SCAN relaxed its atoms (to 0.015 eV/Å, on a coarser mesh, and without the program's test for saddles) and its third vector. The energies are single points on a mesh of 668 k-points in the whole zone, in 2 layers along the normal, with a Gaussian smearing of 0.15 eV extrapolated to none, and with the search for lower electronic states on. Those in PBEsol and RPBE are on r²SCAN's structures, scaled evenly to each method's own bulk volume. The plane waves fade out smoothly around 480 eV in r²SCAN, 450 eV in PBEsol and 450 eV in RPBE. The fault's energy is the excess over the perfect crystal, on the same k-points in the plane, so that much of their error cancels. This fault is off the crystal's composition, so its energy depends on the chemical potential of Al. It's given at that of elemental Al, the highest possible, at which the compound needn't be stable. It rises by 0.88 J/m² for each eV by which that potential is lower.", "method_of_the_resistance": "Landauer transmission at zero bias between two semi-infinite perfect crystals, from plane-wave PAW DFT in our DFT code, in r²SCAN, PBEsol and LAK (the meta-GGA of Lebeda, Aschebrock and Kümmel), all on one structure. The junction's potential comes from a slab of 74 atoms, with about 15 Å or more of each crystal, k-points that span 38 Å or more, a Gaussian smearing of 0.1 eV and no search for lower electronic states. The program then solved that slab again with Fermi–Dirac occupations at 300 K, on k-points that it chose for an error of 2% in the resistance (312 inequivalent ones in r²SCAN, where the table of runs counts the first run's). Each crystal's potential comes from a bulk run of its own. The plane waves fade out smoothly around 480 eV in r²SCAN, 360 eV in PBEsol and 570 eV in LAK. The conductance per area, G, is averaged over the electrons' energies at 300 K, with the atoms at rest, and is summed over 1,124 inequivalent k-points in r²SCAN, which the program refined. With G₁ and G₂ the perfect crystals' ballistic conductances, the specific resistance is 1/G − (1/G₁ + 1/G₂)/2, a formula that takes the arriving electrons' directions to be randomised. 1 fΩ m² is 10⁻¹⁵ Ω m². The junction is one fault of the periodic cell, cut midway to the next on each side, and not relaxed again.", "structure_found_by": "The crystal above a plane was moved by the vector, which has a part along the normal, so that atomic layers are missing or doubled there. The plane's place was chosen to leave it Al-rich. r²SCAN relaxed that from a shaken start, in its smallest repeat. So it's the sharp fault, with no search for a wider or rebuilt one.", "tests": "For four faults in Cu, Ru and NiAl, a cell about 1.5 times as long, on finer meshes, changed the energy by under 1% and the resistance by under 3%. On 15 ordered grain boundaries in 11 conductors, 25 Å of each crystal in the slab changed the resistance by at most 0.5%. As a second code, SIESTA with TBtrans repeated 21 of our smaller general boundaries and faults in PBEsol, on the same structures and by the same formula. Of those, 9 had guests, and all were drawn at random. Our DFT code's whole resistance differed from SIESTA's by a median 0.9%, and by at most 19%.", "lab_check": "We found no usable measurement of the resistance of a boundary or fault in such a compound. On elemental metals' clean boundaries this method missed its lab check, as in earlier studies, since real polycrystals resisted up to several times as much. These energies haven't been compared with measurements.", "geometry": {"r²SCAN_lattice_constants_A": [2.864, 2.864, 2.864], "further_slide_as_it_relaxed_A": 0.4, "Al_atoms_beyond_the_formula's_per_nm2": 5.5}, "doubts": ["Some of these results are doubtful; see the notes after them."], "energy_at_the_chemical_potential_of_elemental_Al_J_m2": {"r²SCAN": 0.43, "PBEsol": 0.433, "RPBE": 0.384}, "resistance": {"r²SCAN": {"specific_resistance_fOhm_m2": 0.212, "conductance_per_fOhm_m2": 0.8359, "perfect_crystal's_ballistic_conductance_per_fOhm_m2": 1.02, "percent_of_channels_reflected": 17.7, "program's_estimate_of_the_k_sum's_error_in_the_conductance_percent": 0.6}, "PBEsol": {"specific_resistance_fOhm_m2": 0.205, "conductance_per_fOhm_m2": 0.8443, "perfect_crystal's_ballistic_conductance_per_fOhm_m2": 1.02, "percent_of_channels_reflected": 17.3, "program's_estimate_of_the_k_sum's_error_in_the_conductance_percent": 0.7}, "LAK": {"specific_resistance_fOhm_m2": 0.219, "conductance_per_fOhm_m2": 0.8296, "perfect_crystal's_ballistic_conductance_per_fOhm_m2": 1.01, "percent_of_channels_reflected": 18.2, "program's_estimate_of_the_k_sum's_error_in_the_conductance_percent": 0.7}}, "its_range_across_methods_as_percent_of_their_mean": 6.8, "resistivity_that_one_such_fault_across_a_line_every_10_nm_would_add_uOhm_cm": {"r²SCAN": 2.12, "PBEsol": 2.05, "LAK": 2.19}, "copper_by_the_same_methods": {"of": "the mean of six asymmetric high-angle grain boundaries", "specific_resistance_fOhm_m2": {"r²SCAN": 0.185, "PBEsol": 0.184, "LAK": 0.19}, "this_one's_over_that": {"r²SCAN": 1.1, "PBEsol": 1.1, "LAK": 1.2}}, "the_fault": {"about": "In r²SCAN, against the perfect crystal with as many atoms, so that the excess volume and the changes in pairs include the change of composition. An atom is disturbed if its dozen or so nearest neighbours lie, as a root mean square, over 0.25 Å from their places on either side, where one of the wrong element counts as missing.", "repeat's_area_A2": 18.3, "excess_volume_A3_per_A2": 0.33, "disturbed_atoms_per_nm2": 43.6, "thickness_of_their_layer_A": 4.7, "change_in_pairs_within_2.67_A_per_nm2": {"Al–Al": 0.0, "Al–Ni": -32.7, "Ni–Ni": 10.9}, "shortest_distances_A": {"Al–Al": {"here": 2.75, "in_the_bulk": 2.86}, "Al–Ni": {"here": 2.44, "in_the_bulk": 2.48}, "Ni–Ni": {"here": 2.6, "in_the_bulk": 2.86}}, "roomiest_hole's_distance_to_its_atoms_A": {"here": 1.76, "in_the_bulk": 1.6}}, "structure": {"repeat_in_the_plane_A": [[2.8638, 0.0, 0.0], [0.0, 6.4036, 0.0]], "lower_crystal": {"fills_the_heights_below_A": -0.32, "vectors_A": [[-2.8638, 0.0, 0.0], [0.0, -6.4036, 0.0], [0.0, 2.5614, 1.2807]], "atoms_A": [["Ni", 0.0, 0.0, 0.0], ["Al", -1.432, 0.64, 1.921]]}, "atoms_between_A": [["Ni", 0.0, 0.0, 0.0], ["Al", 1.432, 4.484, 0.645], ["Ni", 0.0, 2.557, 1.274], ["Al", 1.432, 0.639, 1.924], ["Ni", 0.0, 5.125, 2.57], ["Al", 1.432, 3.193, 3.19], ["Ni", 0.0, 1.278, 3.852], ["Al", 1.432, 5.767, 4.493], ["Ni", 0.0, 3.821, 5.092], ["Al", 1.432, 1.907, 5.792], ["Ni", 0.0, 6.375, 6.465], ["Al", 1.432, 4.433, 6.967], ["Ni", 0.0, 2.602, 7.725], ["Al", 1.432, 0.67, 8.319], ["Al", 0.001, 4.679, 9.301], ["Ni", 1.433, 2.747, 9.896], ["Al", 0.001, 0.916, 10.654], ["Ni", 1.433, 5.378, 11.156], ["Al", 0.001, 3.442, 11.828], ["Ni", 1.433, 1.528, 12.528], ["Al", 0.001, 5.986, 13.128], ["Ni", 1.433, 4.071, 13.769], ["Al", 0.001, 2.156, 14.431], ["Ni", 1.433, 0.224, 15.05], ["Al", 0.001, 4.711, 15.697], ["Ni", 1.433, 2.793, 16.347], ["Al", 0.001, 0.866, 16.975], ["Ni", 1.433, 5.35, 17.62]], "upper_crystal": {"fills_the_heights_above_A": 17.941, "vectors_A": [[-2.8638, 0.0, 0.0], [0.0, -6.4036, 0.0], [0.0, 2.5614, 1.2807]], "atoms_A": [["Ni", 1.433, -1.054, 17.62], ["Al", 0.001, -0.413, 19.541]]}}, "notes_on_the_results": {"doubts": ["Its two sides slid by a further 0.4 Å, so its vector is now about [0.56 -0.63 0.5] in the conventional cell's three vectors, and its values aren't those of the ideal antiphase boundary."]}, "run_times": ["r²SCAN relaxation of the bulk, in our DFT code, 2 runs (1 to 2 atoms): 6 to 7 s each on 16 vCPUs (AMD EPYC).", "r²SCAN relaxation of the faulted cell, in our DFT code (54 atoms): 16 s on one H200.", "r²SCAN single points of the grains' perfect crystals, in our DFT code, 2 runs (2 atoms): 10 to 17 s each on one H200.", "r²SCAN single point of the bicrystal, in our DFT code (54 atoms): 33 s on one H200.", "PBEsol relaxation of the bulk, in our DFT code, 2 runs (1 to 2 atoms): 5 to 6 s each on 16 vCPUs (AMD EPYC).", "PBEsol single point of the bicrystal, in our DFT code (54 atoms): 25 s on one H200.", "PBEsol single points of the grains' perfect crystals, in our DFT code (2 atoms): 16 s on one H200.", "RPBE relaxation of the bulk, in our DFT code, 2 runs (1 to 2 atoms): 6 s each on 16 vCPUs (AMD EPYC).", "RPBE single point of the bicrystal, in our DFT code (54 atoms): 26 s on one H200.", "RPBE single points of the grains' perfect crystals, in our DFT code (2 atoms): 19 s on one H200.", "r²SCAN single point of elemental Al, in our DFT code (1 atoms): 7 s on 16 vCPUs (AMD EPYC).", "PBEsol single point of elemental Al, in our DFT code (1 atoms): 6 s on 16 vCPUs (AMD EPYC).", "RPBE single point of elemental Al, in our DFT code (1 atoms): 6 s on 16 vCPUs (AMD EPYC).", "r²SCAN transmission in our DFT code (74 atoms): 108 s on one H200.", "PBEsol transmission in our DFT code (74 atoms): 83 s on one H200.", "LAK transmission in our DFT code (74 atoms): 132 s on one H200."]}